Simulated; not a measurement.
{"material": "amorphous SiO₂/largely crystalline HfO₂ with an oxide layer of 75% Tb and 25% Y", "family": "dipole layers between amorphous silica and largely crystalline hafnia", "design": {"dopant": "Tb", "codopant": "Y", "share": 25}, "added_cations_1e14_per_cm2": {"Tb": 5.44, "Y": 1.81}, "method": "Learned potentials made this structure. NEP89 quenched the two films, and PET-MAD relaxed them, and then, with every mass set to 25 u, melted the middle of the stack at 5000 K, held it at 3200 K for 4.5 ps, cooled it to 1400 K in 9 ps and then to 100 K, and relaxed it. r²SCAN in our DFT code at 500 eV (PAW, Γ point, dipole correction) then relaxed it for up to 12 steps, towards 0.12 eV/Å. Atoms tagged 0 stayed where the potentials put them, and those tagged 2 moved as one body. The undoped stacks' and crystalline oxides' values were calculated beforehand in our DFT code, with the same PAW files. A threshold shift is the vacuum step of a blank, which is the same stack with a layer of HfO₂, less this stack's. The learned potential is poor for open 4f shells, so it melted Y in place of Tb, and only the DFT relaxation tells the two apart. There Tb is trivalent, with its 4f electrons held in the core, so their levels are left out of the gap.", "check_against_measurements": "This method missed its check: for six elements, differences between mean shifts were 0.32 V off, where 0.25 was allowed and predicting no change gives 0.44. That supports a large change's direction, and not its size. The other quantities are unchecked. No measured shift was compared for Tb. Measured with Y alone, in other stacks: −0.14 V for 0.1 nm of its oxide, and −0.22 V for 0.7 nm (Zheng et al., IEEE Transactions on Electron Devices, 2022).", "limits": "There is no silicon channel, gate metal or fixed charge, and the layer was put at the interface by hand. The potentials have no explicit long-range electrostatics. PET-MAD's energies favour large dipoles more than r²SCAN's do, so it probably exaggerates differences between layers. The slab's free faces can set its gap. The melt's height is fixed by an assumed volume for each oxide, which the added thickness mostly repeats.", "note": "This is one small glass. Its step scatters from glass to glass by 0.6 to 1.2 V, depending on the layer, so only the mean of many is a prediction. A state's shares are as our DFT code divides it among the atoms, and another division would give other shares.", "caution": "Some of these results are doubtful; see the notes after them.", "zero_of_the_shifts": "The blank only adds HfO₂ to HfO₂, which should shift nothing, yet its vacuum step lies 0.26 ± 0.05 V from that of the stack with no layer, for an unknown cause. So the zero of these shifts is unsure by about that much, and those from the blank were mostly more negative than the measured ones.", "threshold_shift_of_all_cells_V": {"mean": -0.45, "standard_error": 0.07, "cells": 126, "mean_from_the_stack_with_no_layer": -0.193}, "r2SCAN": {"vacuum_step_hafnia_less_silica_eV": -1.246, "slab_gap_eV": 4.451, "highest_filled_state_shares": {"O": 0.93, "Si": 0.0, "Hf": 0.04, "Tb": 0.02, "Y": 0.01}, "lowest_empty_state_shares": {"O": 0.56, "Si": 0.05, "Hf": 0.04, "Tb": 0.29, "Y": 0.05}, "threshold_shift_V": -0.53, "largest_force_left_eV_per_angstrom": 0.092, "dopants": {"Tb": {"effective_coordination_number": 4.67, "oxygen_bond_angstrom": 2.244, "share_of_its_oxygens_on_Si": 0.82, "share_of_its_oxygens_on_Hf": 0.41}, "Y": {"effective_coordination_number": 5.39, "oxygen_bond_angstrom": 2.277, "share_of_its_oxygens_on_Si": 0.42, "share_of_its_oxygens_on_Hf": 0.75}}, "Si_O_Si_bridges": 36, "oxygens_on_one_Si": 24, "O_O_bonds": 0}, "structure_from_the_learned_potentials": {"cell_angstrom": [10.5, 10.5, 30.0], "elements": "O O Si O Si Si Si O O O O Si O O O O O O O Si O Si O Si O Si Si O O Si O Si O O O O O Si O O Si O Si Si O O Si O O O O Si Si O O O Si O Si O O O O O O O O Si O Si Si O O O O O Hf O O Hf Hf Hf O O Hf O O O O O Hf O O Hf Hf Hf Hf O O O O O Hf O Hf O O O Hf O O O O O O O Hf Hf Hf Hf Hf O Hf Hf O O O O O O Hf O O Hf O O O Hf O O Hf O O O Tb O Tb Y O Tb O O O Tb O O O Tb O Y O Tb O O", "tags": "10101110010010010110101010010010010000111011101000000100111001110110001011212111111121122221121212111121122121122222111111212111111121111221111111111111111111111111", "positions_angstrom": [[2.866, 0.778, 16.211], [4.858, 1.587, 7.824], [5.027, 6.94, 9.719], [4.294, 5.002, 6.902], [9.585, 2.586, 16.865], [0.256, 5.184, 13.468], [1.315, 2.278, 12.783], [9.667, 4.363, 6.306], [8.791, 8.791, 8.45], [2.901, 2.144, 12.34], [9.619, 6.216, 7.97], [8.195, 3.984, 6.927], [4.36, 5.982, 10.817], [8.882, 0.385, 5.355], [7.023, 5.058, 6.571], [0.095, 1.312, 16.678], [2.601, 3.229, 6.09], [5.487, 1.84, 12.323], [6.55, 3.925, 10.608], [2.325, 1.642, 6.191], [1.241, 5.85, 14.646], [7.65, 1.052, 6.201], [0.36, 1.447, 11.778], [9.894, 7.629, 8.706], [3.862, 1.402, 10.218], [5.708, 5.776, 7.159], [1.197, 8.036, 6.43], [8.196, 7.346, 12.238], [0.794, 8.129, 8.028], [0.125, 5.529, 6.876], [5.893, 8.164, 10.282], [8.999, 10.402, 8.456], [2.305, 1.253, 7.794], [9.291, 5.052, 14.16], [0.942, 1.291, 5.449], [7.701, 0.554, 7.753], [5.988, 5.991, 8.746], [3.509, 1.893, 8.701], [4.997, 4.468, 13.371], [8.74, 5.343, 10.655], [1.727, 7.415, 15.032], [0.524, 9.231, 5.578], [4.875, 4.149, 14.954], [4.122, 1.093, 11.865], [5.895, 8.37, 16.256], [8.339, 3.732, 8.524], [7.275, 8.695, 15.417], [3.242, 3.494, 8.711], [4.696, 9.592, 7.267], [5.389, 7.23, 6.497], [7.774, 2.646, 6.148], [4.857, 0.524, 6.566], [4.173, 8.086, 7.175], [8.886, 2.814, 10.901], [3.883, 7.493, 8.669], [3.593, 0.827, 5.582], [8.06, 3.968, 10.116], [4.249, 10.105, 12.428], [9.375, 6.631, 11.383], [1.544, 5.079, 7.536], [6.196, 0.616, 5.668], [5.544, 0.526, 16.776], [0.151, 6.257, 12.289], [10.032, 7.59, 10.288], [0.556, 6.672, 5.81], [9.225, 0.357, 9.976], [0.974, 3.877, 12.825], [10.387, 0.167, 5.935], [2.803, 8.039, 6.314], [2.924, 4.26, 7.306], [9.308, 1.314, 11.278], [10.269, 0.291, 7.546], [4.898, 2.66, 21.391], [8.347, 0.837, 21.834], [5.96, 4.414, 22.821], [7.615, 2.728, 20.268], [1.685, 6.16, 23.798], [4.885, 6.164, 21.379], [8.238, 9.598, 16.365], [1.296, 6.15, 20.086], [6.559, 6.178, 17.241], [1.849, 2.441, 16.012], [4.712, 2.282, 18.431], [8.331, 7.964, 21.835], [9.37, 0.911, 23.576], [2.9, 0.834, 19.998], [2.144, 2.679, 18.087], [5.959, 0.913, 22.828], [8.156, 2.661, 23.922], [3.015, 7.912, 23.759], [6.848, 6.166, 22.203], [6.828, 9.747, 14.213], [0.289, 1.072, 20.282], [1.686, 9.657, 23.801], [3.928, 7.902, 21.913], [6.849, 2.662, 22.203], [3.693, 0.645, 18.007], [8.155, 6.155, 23.918], [7.897, 7.161, 15.299], [7.367, 9.679, 20.101], [2.839, 7.889, 20.081], [9.918, 6.262, 19.089], [9.372, 4.412, 23.563], [8.212, 2.38, 16.014], [8.735, 1.002, 19.834], [3.011, 0.909, 23.749], [10.434, 2.653, 22.86], [7.564, 7.795, 18.188], [6.849, 9.663, 22.206], [8.418, 4.461, 21.823], [2.08, 6.138, 18.24], [8.154, 9.657, 23.929], [10.433, 6.159, 22.862], [10.433, 9.657, 22.871], [5.958, 7.913, 22.83], [0.646, 4.406, 24.636], [3.963, 4.419, 21.944], [3.948, 0.904, 21.914], [6.605, 9.615, 18.001], [8.774, 4.515, 19.672], [6.39, 2.332, 17.262], [1.909, 9.525, 18.176], [9.371, 7.912, 23.572], [8.81, 7.844, 19.847], [3.013, 4.413, 23.748], [9.374, 2.747, 18.486], [2.19, 8.3, 13.806], [2.377, 9.687, 21.928], [5.764, 2.808, 15.266], [7.533, 6.123, 20.224], [3.322, 7.785, 18.082], [0.342, 7.955, 20.604], [0.645, 0.912, 24.645], [1.571, 2.67, 20.034], [3.44, 3.89, 15.741], [0.28, 4.247, 20.281], [2.924, 4.378, 20.123], [1.684, 2.658, 23.796], [0.644, 7.906, 24.643], [4.876, 9.654, 21.41], [1.291, 9.685, 20.124], [2.384, 6.144, 21.937], [0.108, 3.761, 16.336], [2.424, 2.612, 21.923], [9.804, 5.859, 16.247], [5.971, 4.269, 17.754], [4.59, 3.97, 11.277], [4.227, 8.831, 14.327], [4.638, 9.382, 18.506], [6.93, 5.967, 13.573], [0.409, 7.841, 15.922], [9.759, 9.636, 19.014], [7.526, 0.921, 18.237], [7.019, 1.452, 13.978], [8.3, 0.68, 12.376], [3.046, 7.563, 16.021], [8.279, 5.124, 17.566], [10.423, 9.71, 16.945], [5.715, 5.48, 15.475], [3.814, 4.399, 18.138], [4.814, 6.498, 18.2], [6.725, 9.013, 11.954], [1.188, 1.766, 14.273], [5.661, 7.618, 13.295]]}, "structure_after_r2SCAN": {"cell_angstrom": [10.5, 10.5, 30.0], "elements": "O O Si O Si Si Si O O O O Si O O O O O O O Si O Si O Si O Si Si O O Si O Si O O O O O Si O O Si O Si Si O O Si O O O O Si Si O O O Si O Si O O O O O O O O Si O Si Si O O O O O Hf O O Hf Hf Hf O O Hf O O O O O Hf O O Hf Hf Hf Hf O O O O O Hf O Hf O O O Hf O O O O O O O Hf Hf Hf Hf Hf O Hf Hf O O O O O O Hf O O Hf O O O Hf O O Hf O O O Tb O Tb Y O Tb O O O Tb O O O Tb O Y O Tb O O", "tags": "10101110010010010110101010010010010000111011101000000100111001110110001011212111111121122221121212111121122121122222111111212111111121111221111111111111111111111111", "positions_angstrom": [[2.569, 0.67, 16.206], [4.858, 1.587, 7.824], [5.011, 6.917, 9.716], [4.294, 5.002, 6.902], [9.326, 2.478, 16.858], [0.12, 5.084, 13.419], [1.18, 2.208, 12.772], [9.667, 4.363, 6.306], [8.791, 8.791, 8.45], [2.767, 2.018, 12.38], [9.619, 6.216, 7.97], [8.195, 3.984, 6.927], [4.347, 5.946, 10.801], [8.882, 0.385, 5.355], [7.023, 5.058, 6.571], [-0.163, 1.212, 16.661], [2.601, 3.229, 6.09], [5.371, 1.789, 12.357], [6.468, 3.868, 10.582], [2.325, 1.642, 6.191], [1.068, 5.729, 14.636], [7.65, 1.052, 6.201], [0.254, 1.364, 11.761], [9.894, 7.629, 8.706], [3.808, 1.43, 10.233], [5.708, 5.776, 7.159], [1.197, 8.036, 6.43], [8.1, 7.317, 12.225], [0.794, 8.129, 8.028], [0.125, 5.529, 6.876], [5.862, 8.147, 10.271], [8.999, 10.402, 8.456], [2.305, 1.253, 7.794], [9.136, 4.916, 14.07], [0.942, 1.291, 5.449], [7.701, 0.554, 7.753], [5.988, 5.991, 8.746], [3.509, 1.893, 8.701], [4.787, 4.378, 13.349], [8.63, 5.329, 10.648], [1.525, 7.308, 14.998], [0.524, 9.231, 5.578], [4.661, 4.046, 14.934], [4.021, 1.036, 11.887], [5.67, 8.237, 16.196], [8.339, 3.732, 8.524], [7.071, 8.562, 15.399], [3.242, 3.494, 8.711], [4.696, 9.592, 7.267], [5.389, 7.23, 6.497], [7.774, 2.646, 6.148], [4.857, 0.524, 6.566], [4.173, 8.086, 7.175], [8.814, 2.796, 10.913], [3.883, 7.493, 8.669], [3.593, 0.827, 5.582], [7.989, 3.94, 10.109], [4.148, 10.036, 12.41], [9.282, 6.61, 11.372], [1.544, 5.079, 7.536], [6.196, 0.616, 5.668], [5.259, 0.392, 16.752], [0.042, 6.199, 12.281], [9.99, 7.559, 10.291], [0.556, 6.672, 5.81], [9.147, 0.341, 9.98], [0.87, 3.811, 12.742], [10.387, 0.167, 5.935], [2.803, 8.039, 6.314], [2.924, 4.26, 7.306], [9.198, 1.285, 11.286], [10.269, 0.291, 7.546], [4.59, 2.509, 21.381], [8.035, 0.688, 21.827], [5.643, 4.264, 22.813], [7.306, 2.574, 20.263], [1.368, 6.01, 23.79], [4.575, 6.015, 21.374], [7.994, 9.451, 16.393], [1.005, 6.001, 20.077], [6.297, 6.03, 17.248], [1.607, 2.36, 16.02], [4.427, 2.145, 18.407], [8.012, 7.815, 21.83], [9.053, 0.761, 23.568], [2.612, 0.693, 19.982], [1.866, 2.568, 18.082], [5.641, 0.763, 22.82], [7.839, 2.511, 23.914], [2.698, 7.762, 23.751], [6.531, 6.016, 22.195], [6.683, 9.654, 14.217], [-0.008, 0.941, 20.268], [1.368, 9.507, 23.793], [3.617, 7.753, 21.911], [6.532, 2.512, 22.195], [3.413, 0.505, 17.988], [7.837, 6.006, 23.91], [7.705, 7.045, 15.243], [7.072, 9.542, 20.091], [2.546, 7.74, 20.075], [9.622, 6.117, 19.133], [9.055, 4.262, 23.555], [7.96, 2.258, 15.998], [8.436, 0.854, 19.83], [2.694, 0.759, 23.741], [10.116, 2.504, 22.851], [7.282, 7.655, 18.184], [6.531, 9.513, 22.198], [8.101, 4.314, 21.814], [1.779, 6.003, 18.228], [7.837, 9.507, 23.92], [10.116, 6.009, 22.854], [10.115, 9.507, 22.863], [5.641, 7.763, 22.822], [0.328, 4.257, 24.627], [3.652, 4.268, 21.947], [3.637, 0.754, 21.914], [6.327, 9.476, 17.977], [8.484, 4.372, 19.659], [6.108, 2.197, 17.258], [1.633, 9.384, 18.174], [9.053, 7.762, 23.563], [8.514, 7.702, 19.85], [2.696, 4.263, 23.739], [9.061, 2.615, 18.47], [2.015, 8.175, 13.768], [2.07, 9.546, 21.922], [5.519, 2.693, 15.266], [7.217, 5.978, 20.208], [3.037, 7.643, 18.074], [0.051, 7.819, 20.614], [0.328, 0.762, 24.637], [1.29, 2.53, 20.026], [3.222, 3.794, 15.726], [-0.014, 4.088, 20.273], [2.63, 4.236, 20.116], [1.367, 2.508, 23.788], [0.327, 7.756, 24.635], [4.568, 9.503, 21.401], [0.995, 9.544, 20.115], [2.078, 5.992, 21.933], [-0.158, 3.66, 16.349], [2.12, 2.463, 21.921], [9.557, 5.754, 16.179], [5.713, 4.132, 17.771], [4.475, 3.897, 11.224], [4.043, 8.712, 14.266], [4.358, 9.233, 18.465], [6.742, 5.878, 13.498], [0.188, 7.738, 15.855], [9.479, 9.493, 19.014], [7.237, 0.778, 18.224], [6.878, 1.353, 14.027], [8.177, 0.648, 12.371], [2.817, 7.467, 16.012], [8.034, 5.007, 17.546], [10.182, 9.596, 16.926], [5.53, 5.362, 15.448], [3.544, 4.271, 18.138], [4.53, 6.362, 18.162], [6.672, 9.011, 11.952], [0.95, 1.746, 14.264], [5.534, 7.569, 13.245]]}, "notes_on_the_results": {"known_limit": "Where our DFT code holds a lanthanide's 4f shell in the core, it uses pslibrary's PAW files with an added f projector. That projector was set by agreement with VASP, so a repeat in VASP isn't wholly independent. "}, "run_times": ["melt and quench of 2 cells with the learned potential PET-MAD, 64 runs (164 atoms): 2,499 to 4,549 s each on 4 vCPUs (AMD EPYC, Intel Xeon).", "r²SCAN relaxation in our DFT code, 127 runs (164 atoms): 147 to 1,082 s each on 16 vCPUs (AMD EPYC, Intel Xeon).", "HSE06 single point in our DFT code, 4 runs (164 atoms): 562 to 1,181 s each on 16 vCPUs (AMD EPYC, Intel Xeon)."]}